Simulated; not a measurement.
{"formula": "MgIr2Sn", "space_group": "P4/mmm", "property": "relaxed structure and formation energy", "method": {"name": "r²SCAN", "program": "our DFT code", "known_error": "On alloys and other crystals with few anions or none in our tests, it missed measured formation enthalpies by 0.05 eV per atom and volumes by 1.5% on average. Its competing phases and elements may have used any of our builds. Put on one zero, their energies agreed within 0.13 meV per atom in nine of ten, but about one magnetic run in fifty ended in another state."}, "notes": ["The values with spin–orbit coupling rest on a further run, with no atom moved. All the others leave it out. In our tests on six compounds, our DFT code and VASP differed by 0.01 eV per atom on average in the coupling's effect on the formation energy.", "The hull is built from a list of measured and predicted phases of these elements, in the same method. Most of those were relaxed by a learned potential and then loosely by DFT, which in a few left the potential's cell as it was.", "In our tests the cohesive energies of 22 transition metals missed by 0.4 eV per atom on average, and a compound carries its elements' errors in proportion.", "The states at the Fermi level are averaged over about 0.1 eV.", "The formation energy is relative to hcp Mg, fcc Ir and grey Sn.", "r²SCAN puts grey tin, the reference for Sn, about 0.1 eV per atom too far below white tin, the metal (against the real difference in Mehl et al., arXiv:2010.07168). So a metal's formation energy can be about 0.1 eV too high for each Sn atom, as our fit to measured intermetallics also finds, with a wide scatter. That changes its energy above the hull only where elemental Sn is a competing phase."], "values": {"formation_energy_eV_per_atom": -0.359, "energy_above_hull_meV_per_atom": 25, "cohesive_energy_eV_per_atom": 5.16, "band_gap_eV": 0.0, "states_at_fermi_level_per_eV_per_atom": 0.31, "unenhanced_sommerfeld_coefficient_mJ_per_K2_per_mol_of_atoms": 0.74, "density_g_per_cm3": 13.88, "volume_Å3_per_atom": 15.78, "magnetic_order": "none", "formation_energy_with_spin_orbit_eV_per_atom": -0.33, "band_gap_with_spin_orbit_eV": 0.0, "states_at_fermi_level_with_spin_orbit_per_eV_per_atom": 0.32, "dimensions_of_bonding": 3, "is_polar": false, "nearest_neighbours_Å": {"Ir–Sn": 2.75, "Mg–Ir": 2.75}, "neighbours": {"Mg": "8 Ir at 2.75 Å and 4 Sn at 3.03 Å", "Ir": "4 Mg at 2.75 Å, 4 Sn at 2.75 Å and 4 Ir at 3.03 Å", "Sn": "8 Ir at 2.75 Å and 4 Mg at 3.03 Å"}, "shortest_distances_of_other_pairs_Å": {"Mg–Mg": 3.45, "Sn–Sn": 3.45}, "lowest_mixture_of_other_formulas": [{"formula": "Mg2Ir3Sn", "space_group": "P-3m1", "share_of_atoms": 0.75, "formation_energy_eV_per_atom": -0.427, "structure_is_by_analogy": true}, {"formula": "IrSn", "space_group": "P6_3/mmc", "share_of_atoms": 0.25, "formation_energy_eV_per_atom": -0.253, "structure_is_from": "the Materials Project"}], "energy_above_that_mixture_meV_per_atom": 25}, "structure": {"cell": {"a": 4.28, "c": 3.445}, "sites": [["Mg", "1a", 0, 0, 0], ["Ir", "2e", 0, 0.5, 0.5], ["Sn", "1c", 0.5, 0.5, 0]], "relaxed_in": "r²SCAN", "before_relaxation": {"source": "a calculated one from the Open Quantum Materials Database", "space_group": "P4/mmm", "cell": {"a": 4.317, "c": 3.476}, "sites": [["Mg", "1a", 0, 0, 0], ["Ir", "2e", 0, 0.5, 0.5], ["Sn", "1c", 0.5, 0.5, 0]]}}, "notes_on_the_results": {"notes": ["DFT reaches this structure both by itself and after a learned potential has taken the relaxation's first steps. No distortion of lower symmetry was looked for, except any that an order of spins or orbitals brings, so the crystal may be unstable against one.", "Another structure of this formula, one from the Materials Project in space group Fm-3m, lies 6 meV per atom below the crystal. That structure has a formation energy of −0.365 eV per atom and 15.7 Å³ per atom, and is listed with 4 atoms in its primitive cell. On its own mesh of k-points, that structure's gap is zero in r²SCAN.", "No lower state came from starting with parallel spins."]}, "run_times": {"relaxation_and_ground_state": ["The learned potential PET-MAD, first guess at the structure, which DFT may not use (4 atoms): 13 s on 4 vCPUs (AMD EPYC).", "Our DFT code, r²SCAN single point, 5 runs (4 atoms): from 5 s (175 k-points, spin-polarised) to 9 s (448 k-points, spin-polarised, light settings) on 4 vCPUs (AMD EPYC), summing to 33 s.", "Our DFT code, r²SCAN relaxation, 3 runs (4 atoms): from 8 s (250 k-points, 5 steps) to 14 s (588 k-points, 8 steps) on 4 vCPUs (AMD EPYC), summing to 31 s.", "Our DFT code, r²SCAN relaxation (4 atoms, 3,146 k-points, 5 steps): 12 s on 16 vCPUs (AMD EPYC).", "Our DFT code, r²SCAN single point with band energies (4 atoms, 686 k-points, bands at 312 k-points): 10 s on 4 vCPUs (AMD EPYC).", "Our DFT code, r²SCAN single point with density of states (4 atoms, 2,662 k-points): 14 s on 4 vCPUs (AMD EPYC).", "Our DFT code, r²SCAN+SOC single point with density of states (4 atoms, 2,662 k-points): 22 s on 16 vCPUs (AMD EPYC).", "Together these used 16 vCPU-minutes."]}}